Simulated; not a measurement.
{"material": "amorphous Hf₄₆La₃₄Al₂₀ oxynitride with 12% N", "family": "amorphous high-κ oxides", "design": {"base": "Hf", "second": "La", "second_percent": 34, "third": "Al", "third_percent": 20, "fourth": null, "fourth_percent": 0, "nitrogen": 12}, "nominal_atomic_percent": {"Al": 7.6, "Hf": 17.48, "La": 12.92, "N": 7.44, "O": 54.57}, "method": "One cell of this glass, which learned potentials quenched from the melt and DFT then relaxed. One cell's values scatter about the glass's. Springs kept the hot anions from pairing. So fast a quench leaves more disorder than a real glass has, and the composition may really crystallise or unmix. VASP then calculated the cells in r²SCAN+rVV10 at one k-point, without spin. A cell counts as relaxed if no force is over 0.15 eV/Å. A learned potential proposes how the ions follow a strain or a field, and directions in which it slides are pinned. That can leave one cell's modulus a fifth too high. The moduli are Voigt's averages, an upper bound. Neighbours are counted within 1.32 times the cation's usual distance to its three nearest anions, and their means are over the cations. The mean bond length averages each kind of bond's median. The formation energy is from the elements' crystals and molecules, whose runs had their own cutoff and k-meshes, with no correction. The electrons' responses are plain r²SCAN's. The spectrum is of independent electrons on a finer mesh, with the empty bands raised by HSE06's shift. Tauc's line is fitted where α is 30,000 to 200,000 per cm, and no gap is given where it ends well below the cells' lowest transitions. The index is at 633 nm, from ε∞ in a finite field, with that spectrum's dispersion.", "check_against_measurements": {"summary": "Against measurements on dense films and bulk glasses of oxides and oxynitrides, this method's mean error, and its root-mean-square error in a change, were: density 1% low and 5% (45 cases); Young's modulus 18% low and 21% (29 cases); index 1% high and 3% (34 cases); dielectric constant κ 3% low and 37% (76 cases); Tauc gap 13% low and 23% (31 cases, and 1 with no value). Over amorphous materials of all sorts, they were 1% high and 2% for 50 bond lengths, and 1% high and 13% for 53 coordination numbers. No formation energy or thermal conductivity was compared.", "properties": {"density": {"bar": "met", "least_change_taken_as_resolved": "12%"}, "Young's modulus": {"bar": "missed, with an error in a change of 21% (23% among films), against a bar of 11% and 64% for predicting no change", "least_change_taken_as_resolved": "26%"}, "refractive index": {"bar": "missed, with an error in a change of 4.1% among films, against a bar of 3.5% and 19% for predicting no change", "least_change_taken_as_resolved": "7%"}, "dielectric constant κ": {"bar": "missed, with an error in a change of 37% (45% among films), against a bar of 15% and 90% for predicting no change", "least_change_taken_as_resolved": "57%"}, "Tauc gap": {"bar": "missed, with an error in a change of 23%, against a bar of 9% and 39% for predicting no change", "least_change_taken_as_resolved": "26%"}, "mean bond length": {"bar": "missed, with an error in a change of 2.7% among films, against a bar of 2% and 22% for predicting no change", "least_change_taken_as_resolved": "4%"}, "mean coordination number": {"bar": "missed, with an error in a change of 13% (15% among films), against a bar of 10% and 69% for predicting no change", "least_change_taken_as_resolved": "17%"}}}, "known_limit": "In the comparison with measurements, five of nine films with much La or Zr had a calculated κ of 1.6 to 1.8 times the measured one, though two of LaLuO₃ had a third too little. So a rise in κ that comes from adding either may not be real.", "atoms_in_the_cell": {"Al": 8, "Hf": 17, "La": 13, "N": 7, "O": 55}, "density_g_per_cm3": 7.236, "youngs_modulus_gpa": 119.313, "mean_coordination": 5.737, "mean_bond_length_angstrom": 2.207, "formation_energy_ev_per_atom": -3.395, "static_dielectric_constant": 19.278, "refractive_index": 2.089, "tauc_gap_ev": 4.232, "bulk_modulus_gpa": 112.265, "shear_modulus_gpa": 45.096, "electronic_dielectric_constant": 4.21, "hse06_gap_between_levels_at_gamma_ev": 4.002, "failures": [], "structure_from_the_learned_potential": {"cubic_cell_side_angstrom": 11.174, "positions_angstrom": {"Al": [[4.659, 5.301, 10.032], [3.541, 1.009, 6.976], [6.767, 6.278, 4.578], [5.606, 10.985, 0.388], [4.143, 3.107, 1.08], [0.217, 4.645, 0.745], [1.739, 2.098, 2.188], [5.304, 2.338, 9.532]], "Hf": [[2.054, 5.407, 3.2], [2.799, 6.34, 8.158], [6.322, 10.382, 8.181], [0.532, 8.165, 6.716], [1.376, 3.311, 6.05], [4.476, 0.798, 3.683], [10.174, 2.948, 2.808], [8.433, 11.053, 3.146], [3.398, 9.136, 2.192], [6.864, 3.189, 3.225], [1.496, 7.263, 10.907], [8.073, 3.009, 8.211], [7.899, 5.262, 0.269], [7.546, 0.893, 5.923], [6.996, 8.482, 1.931], [10.528, 5.498, 8.648], [5.014, 6.171, 1.623]], "La": [[1.942, 2.7, 9.452], [4.044, 8.608, 5.937], [0.67, 10.807, 4.514], [10.426, 7.652, 2.752], [8.565, 8.768, 5.907], [3.097, 10.085, 9.309], [9.59, 4.879, 5.537], [6.842, 6.505, 8.338], [10.741, 0.505, 8.074], [8.421, 1.406, 10.956], [9.559, 8.629, 9.649], [0.45, 10.584, 0.681], [4.728, 4.115, 6.416]], "N": [[0.858, 7.063, 8.944], [1.753, 1.496, 6.848], [6.043, 6.089, 10.93], [7.511, 0.812, 8.109], [9.18, 0.121, 5.042], [4.748, 5.59, 8.256], [10.44, 9.459, 7.673]], "O": [[0.153, 1.332, 2.12], [4.452, 3.583, 10.534], [2.674, 2.184, 0.728], [3.938, 1.591, 8.675], [8.14, 2.798, 6.182], [3.665, 4.658, 1.827], [8.664, 3.941, 3.616], [2.555, 4.236, 7.556], [11.132, 4.077, 7.279], [9.715, 2.303, 9.154], [4.113, 9.982, 3.961], [4.331, 10.614, 7.337], [10.797, 8.618, 4.919], [2.272, 6.923, 6.327], [6.226, 4.545, 4.57], [0.317, 5.892, 3.965], [3.117, 6.091, 10.433], [3.246, 7.077, 2.785], [6.636, 10.205, 6.174], [4.479, 1.632, 5.6], [5.089, 8.276, 1.273], [6.65, 1.149, 4.024], [0.911, 6.144, 1.338], [2.679, 4.25, 4.714], [2.544, 1.302, 3.504], [7.143, 10.446, 1.175], [7.478, 8.758, 8.377], [6.092, 6.968, 6.037], [2.511, 8.944, 0.213], [8.467, 6.712, 4.569], [8.37, 7.22, 1.329], [1.299, 0.458, 9.759], [1.859, 9.647, 6.139], [0.993, 3.748, 2.151], [6.584, 4.538, 1.776], [5.326, 10.193, 10.009], [9.754, 4.237, 1.184], [9.114, 6.173, 9.998], [9.796, 10.83, 10.366], [7.571, 9.278, 3.62], [3.669, 8.171, 8.251], [4.331, 10.935, 1.607], [7.702, 3.641, 10.285], [8.529, 1.782, 2.209], [10.158, 6.749, 7.034], [5.049, 2.37, 2.418], [11.026, 8.354, 0.322], [6.124, 6.932, 3.096], [1.508, 9.563, 2.695], [5.957, 1.421, 10.898], [8.558, 4.915, 7.785], [0.492, 4.514, 10.223], [6.047, 3.178, 8.19], [11.081, 2.957, 4.61], [9.963, 10.105, 2.412]]}}, "structure_relaxed_by_dft": {"cubic_cell_side_angstrom": 11.146, "positions_angstrom": {"Al": [[4.648, 5.286, 10.003], [3.537, 1.003, 6.962], [6.756, 6.258, 4.541], [5.592, 10.975, 0.398], [4.111, 3.099, 1.075], [0.232, 4.652, 0.771], [1.718, 2.096, 2.186], [5.28, 2.344, 9.522]], "Hf": [[2.061, 5.404, 3.213], [2.794, 6.312, 8.127], [6.314, 10.359, 8.175], [0.546, 8.146, 6.719], [1.378, 3.304, 6.019], [4.457, 0.799, 3.658], [10.144, 2.953, 2.8], [8.397, 11.009, 3.122], [3.389, 9.107, 2.192], [6.853, 3.17, 3.191], [1.482, 7.23, 10.882], [8.054, 2.982, 8.2], [7.882, 5.249, 0.272], [7.508, 0.885, 5.895], [6.967, 8.45, 1.911], [10.484, 5.474, 8.621], [4.987, 6.15, 1.597]], "La": [[1.926, 2.695, 9.414], [4.074, 8.585, 5.917], [0.648, 10.778, 4.514], [10.382, 7.629, 2.76], [8.547, 8.736, 5.906], [3.087, 10.034, 9.268], [9.561, 4.862, 5.523], [6.82, 6.476, 8.313], [10.702, 0.508, 8.039], [8.419, 1.41, 10.944], [9.52, 8.6, 9.634], [0.466, 10.547, 0.678], [4.729, 4.085, 6.374]], "N": [[0.871, 7.085, 8.893], [1.751, 1.502, 6.826], [6.036, 6.085, 10.886], [7.552, 0.793, 8.108], [9.151, 0.109, 5.028], [4.734, 5.548, 8.226], [10.402, 9.448, 7.65]], "O": [[0.128, 1.334, 2.084], [4.419, 3.579, 10.509], [2.646, 2.173, 0.721], [3.922, 1.584, 8.664], [8.106, 2.784, 6.165], [3.634, 4.645, 1.829], [8.641, 3.95, 3.593], [2.532, 4.237, 7.539], [11.106, 4.066, 7.26], [9.737, 2.339, 9.155], [4.094, 9.959, 3.958], [4.33, 10.591, 7.322], [10.78, 8.587, 4.918], [2.302, 6.903, 6.285], [6.222, 4.532, 4.552], [0.304, 5.845, 3.984], [3.128, 6.096, 10.42], [3.244, 7.072, 2.807], [6.604, 10.181, 6.169], [4.496, 1.625, 5.597], [5.067, 8.259, 1.25], [6.623, 1.123, 3.994], [0.926, 6.144, 1.377], [2.703, 4.226, 4.707], [2.519, 1.309, 3.507], [7.121, 10.432, 1.191], [7.457, 8.725, 8.352], [6.099, 6.964, 6.005], [2.491, 8.921, 0.209], [8.458, 6.694, 4.533], [8.351, 7.194, 1.306], [1.302, 0.438, 9.725], [1.85, 9.638, 6.186], [0.99, 3.745, 2.166], [6.552, 4.545, 1.774], [5.32, 10.183, 9.995], [9.733, 4.238, 1.169], [9.073, 6.154, 9.963], [9.764, 10.804, 10.349], [7.561, 9.232, 3.604], [3.719, 8.128, 8.212], [4.316, 10.916, 1.611], [7.668, 3.627, 10.254], [8.481, 1.796, 2.211], [10.105, 6.748, 7.036], [5.029, 2.366, 2.399], [10.992, 8.316, 0.313], [6.094, 6.917, 3.075], [1.502, 9.54, 2.696], [5.947, 1.435, 10.883], [8.544, 4.891, 7.762], [0.521, 4.582, 10.215], [6.034, 3.148, 8.167], [11.049, 2.933, 4.602], [9.949, 10.075, 2.414]]}}, "run_times": ["melt and quench on the learned potential PET-MAD-S 1.6 (with VASP's single points, to correct its pressure), 6 runs (100 atoms): 7,137 to 9,161 s each on 4 vCPUs (AMD EPYC).", "r²SCAN+rVV10 relaxation in VASP, 6 runs (100 atoms): 423 to 1,418 s each on 16 vCPUs (AMD EPYC, Intel Xeon).", "r²SCAN response to a field in VASP, 4 runs (100 atoms): 1,482 to 2,861 s each on 16 vCPUs (AMD EPYC, Intel Xeon).", "r²SCAN+rVV10 force constants in VASP, 4 runs (100 atoms): 850 to 1,511 s each on 16 vCPUs (AMD EPYC).", "r²SCAN+rVV10 elastic constants in VASP, with no result: 3,236 s on 16 vCPUs (Intel Xeon).", "HSE06 levels in VASP, 4 runs (100 atoms): 376 to 821 s each on 16 vCPUs (AMD EPYC, Intel Xeon).", "r²SCAN optical spectrum in VASP, 4 runs (100 atoms): 814 to 1,515 s each on 16 vCPUs (AMD EPYC).", "r²SCAN+rVV10 elastic constants in VASP, 5 runs (100 atoms): 1,217 to 1,998 s each on 16 vCPUs (AMD EPYC, Intel Xeon)."]}